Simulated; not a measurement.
{"formula": "TiVCr", "space_group": "Imma", "property": "magnetic ground state among collinear orders", "method": {"name": "r²SCAN", "program": "dft", "known_error": "On metals of V to Ni other than oxides and halides in our tests, it told rightly whether a magnet has a net moment or is an antiferromagnet in 82 of 96, made strong magnets' net moments 14% too large on average, and gave moments to 13 of 22 that have no magnetic order. Its competing phases and elements may have used any of our builds. Put on one zero, their energies agreed within 0.13 meV per atom in nine of ten, but about one magnetic run in fifty ended in another state."}, "notes": ["r²SCAN puts the magnetic metals Cr, Fe and Co too low in energy beside many of their compounds, so one that has been made can seem unstable, most of all where that element is among its competing phases."], "structure": {"cell": {"a": 4.793, "b": 5.097, "c": 6.865}, "sites": [["Ti", "4e", 0, 0.25, 0.6232], ["V", "4a", 0, 0, 0], ["Cr", "4c", 0.25, 0.25, 0.25]], "relaxed_in": "r²SCAN", "starting_structure": "a calculated one from the Alexandria database"}, "values": {"magnetic_order": "none", "kind_of_order_is_decided_in_this_method": true, "net_moment_μB_per_formula_unit": 0.0}, "ground_state": {"method": "r²SCAN", "program": "dft", "energy_above_hull_meV_per_atom": 77}, "notes_on_the_results": {"notes": ["No lower state came from starting with parallel or opposed spins."]}}